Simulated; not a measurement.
{"step": "IrF6* + H* → IrF5* + HF*", "covered_by": "H*, 8 in the cell, or 7.8 a nm²", "face": "IrAl(110)", "about": "Part of a network of reactions for the thermal atomic layer deposition of IrAl on itself. The slab was cut from the crystal at rev-vdW-DF2's lattice (a = 3.006 Å), and is 6.5 Å thick, with its lowest 50% of atoms held and Al and Ir outermost. In rev-vdW-DF2 it had the lowest surface energy, by only 1 to 3%, of 8 endings of 5 low-index faces that aren't polar, each in its smallest cell, at chemical potentials midway between those of the film's equilibria with its two neighbouring solids. In rev-vdW-DF2's tests of this slab with Cl, CO and an adatom, a finer k-mesh than the energies' moved an energy of adsorption by up to 0.04 eV (2.2%), a wider cell (where the site was the same) by 0.02 eV (1.0%), and more held layers by 0.08 eV (4.1%), where the percentages are of those energies' mean size.", "method": "Plane-wave PAW DFT in our DFT code. rev-vdW-DF2 made the structures and vibrations, from starts that learned potentials proposed, and r²SCAN+rVV10, optB88-vdW and RPBE are single points on those structures. optB88-vdW is close kin to rev-vdW-DF2, so their agreement shows little. RPBE has no dispersion, so it binds large fragments too weakly, to the slab and to each other. A star marks what is adsorbed. Energies are electronic, with no zero-point energy unless they say so. PET-MAD ran with D3 dispersion. The slab is Al32Ir32, with its lowest 32 atoms held, in a cell of 1.02 nm² by 22.5 Å, with a dipole correction. Its k-mesh is 2×2 shifted for structures and 3×3 for energies, which are extrapolated from a Gaussian smearing of 0.2 eV. Each energy had a search for lower electronic states. rev-vdW-DF2's also tested for a magnet, and the other methods have spin only where it found one. In a bond or a structure the slab's atoms are marked (s) and the layer's (l), and z is from the slab's highest atom under the layer alone. Atoms count as bonded within 1.22 times the sum of their covalent radii plus 0.1 Å, and hollows of different stacking aren't told apart. Wavenumbers are with the slab held still, so by the reduced mass the stretch of a bond to one of its atoms is too low, by up to about half where that atom is much the lighter. The layer is held still too, so the stretch of a heavy atom's bond to one of its light atoms can be several times too low. The layer's copies are spectators, and whatever the equation names is added to them. Every structure has that same count, which stay whole on the slab but are arranged anew, and its energy is taken against the layer alone, as its own search arranged it, which needn't be the lowest way. What is added can squeeze the spectators into the rest of a small cell, which can cost more than on a wide face at this coverage. Only a metal atom that is added, bare or in a complex, may bond to spectators, and not if one of its ligands is their like. Any other bond to one counts as another species, and so as another step. Whether such a layer would form, or last at a process's temperature, isn't tested here. Each reactant and product is at its lowest found, in a cell of its own with the whole layer. But IrF6* was sought by landing the free molecule, so a lower form may lie behind a barrier. A path may pass through such a form, and the values still count from the given one.", "the_layer_alone_in_rev-vdW-DF2": {"copies_by_their_bonds": {"H to 1 Ir": 8}}, "search": "The learned potential PET-MAD began 36 scans and 80 guesses with the bonds half made, and refined the lowest.", "known_errors": ["Against 15 barriers of small molecules on Ru, Rh, Ir and NiAl, derived from measurements (three are those of functionals that match molecular beams, one of them RPBE), the mean absolute error was 0.41 eV (46% of the mean size) in rev-vdW-DF2, 0.50 (55%) in r²SCAN+rVV10, 0.35 (39%) in optB88-vdW and 0.16 (18%) in RPBE. On average rev-vdW-DF2 put the 7 from the gas 0.56 eV (77%) too low, the 5 splittings on the surface 0.29 eV (31%) too low and the 3 recombinations 0.28 eV (22%) too high. In rev-vdW-DF2, 29 differences between them of over 0.2 eV (0.87 on average) were 58% off, and 86% had the right sign. So rev-vdW-DF2 missed our pass mark (0.2 eV and 25%, with differences under 50% off and 85% right in sign). RPBE met it. Trends between faces are barely tested. No measured case had a halogen, a precursor or a large ligand, or was on Mo or a silicide.", "In all 26 whole reactions that were checked against tabulated enthalpies (of metal halides, carbonyls and RuO₄), all four methods put the way from the gaseous precursor to the film too far uphill, by a mean 1.6 to 1.9 eV a molecule (47% to 57% of the mean size). Their spread doesn't show this error, and how it's shared among the steps is unknown.", "That check is of clean faces. Among spectators only two values were checked, water's binding among O on Ru and CO's barrier to burning among O on Rh (with 0.44 of a layer, against the measured 0.5), and the mean absolute error was 0.18 eV (20% of the mean size) in rev-vdW-DF2, 0.33 (37%) in r²SCAN+rVV10, 0.18 (21%) in optB88-vdW and 0.27 (30%) in RPBE. These are too few for a pass.", "A lower arrangement may exist. A fragment that is no step's reactant has seldom had such a start.", "Of 161 random states and tops on covered faces, a search twice as long from another seed found one lower by over 0.1 eV for 29 (18%), by 1.12 eV at most, and only a higher one for 25. It found one for 1 of the 2 that had none.", "In 14 random cases with no spin in the narrower cells, VASP's r²SCAN+rVV10 gave the saddles' heights over their two ends within 0.008 eV of this program's on average (1.0% of their mean size), and 0.04 eV at worst."], "outcome": "Its barrier is unknown, which doesn't show that the step is slow. The search with the potential found no path from these reactants to these products. That may mean that the layer leaves it no room or reacts with it, or only that the search failed.", "doubts": ["Some of these results are doubtful; see the notes after them."], "notes_on_the_results": {"doubts": ["In rev-vdW-DF2 1 of 6 starts of IrF6* didn't stay as they were. The lowest of those became IrF5* + F*, 1.01 eV below the given state, which may be short-lived."]}, "run_times": ["a search for a fragment's layers with the learned potential PET-MAD (88 atoms): 1,201 s on 16 vCPUs (AMD EPYC).", "anneals by molecular dynamics, and relaxations with a learned potential, and not DFT (72 atoms): 84 s on one shared H100.", "relaxations with a learned potential, and not DFT (72 atoms): 2 s on one shared H100.", "rev-vdW-DF2 relaxation of a slab in our DFT code, 4 runs (72 atoms): 42 to 88 s each on 16 vCPUs (AMD EPYC).", "rev-vdW-DF2 single point on a slab in our DFT code, with a search for lower electronic states (72 atoms): 261 s on 16 vCPUs (AMD EPYC).", "a search for a fragment's poses with the learned potential PET-MAD (71 atoms): 830 s on 16 vCPUs (AMD EPYC).", "a search for a step's saddles with the learned potential PET-MAD, 2 runs (72 to 80 atoms): 767 to 2,287 s each on 16 vCPUs (AMD EPYC).", "a search for a fragment's poses among spectators with the learned potential PET-MAD (79 atoms): 948 s on 16 vCPUs (Intel Xeon)."]}